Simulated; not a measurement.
{"title": "Oxidant's insertion, on α-cristobalite SiO₂(101) with 4.9 single silanols per nm²: first MgCp₂ binds at O–H and loses Cp as CpH; and in this step O₃ adds across a C–C bond of the grafted group's Cp", "sort": "oxidant's insertion", "process": "Steps of this sort occur in a co-reactant's half-cycle of atomic layer deposition. These molecules and this surface are one of many combinations that were calculated for comparison, and need not be a working process.", "equation": "O–Mg(C₅H₅)* + O₃ → O–Mg(C₅H₅O₃)*", "notation": "A star marks what is bound to the surface. The atoms before a grafted atom count the surface's hydrogens that its ligands have taken, and it may be bonded to more. Cp is cyclopentadienyl.", "surface": "α-cristobalite SiO₂(101) with 4.9 single silanols per nm², carrying the product of O–H* + MgCp₂ → O–Mg(C₅H₅)* + CpH. Its Mg atom is bonded to one O and one OH of the face's own", "molecules": ["MgCp₂, bis(cyclopentadienyl)magnesium", "O₃, ozone"], "series": [{"series": "on several surfaces: first MgCp₂ binds at X–H and loses Cp as CpH; and in this step O₃ adds across a C–C bond of the grafted group's Cp", "what_changes": "the surface", "here": "α-cristobalite SiO₂(101) with 4.9 single silanols per nm²"}, {"series": "on α-cristobalite SiO₂(101) with 4.9 single silanols per nm²: first M(C₅H₅)₂ binds at O–H and loses Cp as CpH; and in this step O₃ adds across a C–C bond of the grafted group's Cp", "what_changes": "the central atom M", "here": "Mg"}, {"series": "on α-cristobalite SiO₂(101) with 4.9 single silanols per nm²: first MgL₂ binds at O–H and loses L as HL; and in this step O₃ adds across a C–C bond of the grafted group's L", "what_changes": "the ligand L", "here": "Cp"}], "method": {"slab": "The slab was cut from the bulk crystal, with two sheets of tetrahedra. Its lowest layers are held at the bulk's places, and their cut bonds are capped with H. Its top was annealed with the learned potential PET-MAD-S 1.6, and r²SCAN+rVV10 then chose among several forms. The cell has r²SCAN+rVV10's own lattice constants. For this record DFT relaxed all but the 40 held atoms of the slab's 122 (MgSi₃₂C₅H₂₀O₆₄), in a periodic cell of 12.86 by 12.86 Å at 99° (1.63 nm²) that is 27.5 Å high.", "dft": "Plane-wave PAW DFT in our DFT code, with a cutoff of 540 eV (around which the plane waves fade out), the Γ point alone, Gaussian smearing of 0.01 eV and a dipole correction. Each gas is one molecule in a box, at the same cutoff. Structures were converged on r²SCAN+rVV10's own forces, to 0.03 eV/Å unless a doubt says otherwise, by our optimiser, in which a learned potential only chooses the next point. Each energy is then a single point with a search for lower electronic states, magnetic ones included. The values in HSE06-D3(BJ), rev-vdW-DF2, RPBE and ωB97M-V are such single points on r²SCAN+rVV10's structures, and not those methods' own minima or saddles. RPBE has no dispersion term, so can put a state that dispersion binds, as it does a large adsorbed molecule, far too high.", "search": "Paths were searched with the potential PET-MAD (PET-MAD-S 1.6, learned from r²SCAN without spin), with D3(BJ) added. From 5 choices of reacting atoms it relaxed 283 poses with the bonds half made, tried to climb from 40 of them to saddles, and drove the bonds from 20 other starts, and found 22 paths, repeats included. A second learned potential made 156 further searches for saddles and relaxed 200 poses of the adsorbed gas. 5 of the lowest paths were then tried in DFT. The record gives one that runs downhill from the gas if there is one, and otherwise the lowest, preferring those without side reactions. Each saddle has a negative curvature in DFT, and was followed down on both sides. A lower path, or another reaction altogether, may exist. Any barrier between the gas and the path's start wasn't searched for in DFT.", "clusters": "A value “on a cluster” is the slab's in HSE06-D3(BJ), plus the named method's less HSE06-D3(BJ)'s on C5H14MgO10Si3, which is cut from each structure around the reacting atoms, with H on its 7 cut bonds. A gas is its own cluster. Those runs are our DFT code's, all-electron and scalar-relativistic, with the functionals in x2c-TZVPPall with added diffuse functions, and with no counterpoise correction. Whatever the cluster leaves out, such as most of a molecule's binding by dispersion, stays the hybrid's.", "zero_point_terms": "They are harmonic, from the vibrations of 14 atoms at and around the reacting bonds, with all the others held. Each is for r²SCAN+rVV10's own states, and needn't suit a method whose value is between others."}, "known_errors": ["This sort of step hasn't been checked against measurements. Where 17 of our saddles' energies from the gas were set against experiments, mostly for small molecules on silicon and metals, r²SCAN+rVV10 was off by 0.38 eV on average (70% of their mean size), and too low in 16. On the same structures the error was 0.30 eV (55%) in rev-vdW-DF2, 0.28 eV (51%) in RPBE.", "In 97 random steps of this kind, searched with one potential, a second search with twice the tries found a path more than 0.1 eV lower, or one with no barrier, in 16, where barriers averaged 0.9 eV. Three slower ones hadn't ended, and neither search can find a mechanism that wasn't among its routes.", "On our structures, mostly of non-metals, VASP's single points repeated 133 of r²SCAN+rVV10's barriers to 0.008 eV on average (1% of their mean size), and 159 reaction energies to 0.012 eV (1%). A finer k-mesh moved such values by under 0.01 eV on average (under 1%), and by 0.17 eV at most.", "Energies are electronic ones, extrapolated to no smearing, with no zero-point, thermal or entropy terms and no spin–orbit coupling. They hold for this slab and coverage, and the slab's size wasn't varied for this case."], "doubts": ["Ozone is partly a diradical, which one determinant describes poorly, so its barriers are less sure than the others'.", "Some of these results are doubtful; see the notes after them."], "reacting_bonds": {"site_and_mechanism": "across two of the ring's carbons", "bonds_to_form": ["C116–O123", "C117–O125"], "bonds_free_to_break_or_stay": ["Mg112–C116", "Mg112–C117"]}, "outcome": "One saddle was found on the path.", "values": [{"quantity": "barrier, for a part of the step", "definition": "The energy of the saddle less that of the path's start.", "eV": {"r²SCAN+rVV10": 0.13, "HSE06-D3(BJ)": 0.32, "rev-vdW-DF2": 0.0, "RPBE": -0.03, "ωB97M-V on a cluster": 0.53}, "agreement": "The slab's 3 methods with dispersion span 0.32 eV, or 246% of r²SCAN+rVV10's value.", "zero_point_term_to_add_eV": {"r²SCAN+rVV10": -0.08}}, {"quantity": "saddle's energy from the gas, for a part of the step", "definition": "The energy of the saddle less that of the reactants apart. It's negative where the saddle lies below the gas's level.", "eV": {"r²SCAN+rVV10": -2.14, "HSE06-D3(BJ)": -1.88, "rev-vdW-DF2": -2.04, "RPBE": -1.3, "ωB97M-V on a cluster": null}, "agreement": "The slab's 3 methods with dispersion agree on the sign, and span 0.26 eV, or 12% of r²SCAN+rVV10's value. RPBE, without dispersion, has the same sign as r²SCAN+rVV10.", "zero_point_term_to_add_eV": {"r²SCAN+rVV10": 0.02}}, {"quantity": "reverse barrier, for a part of the step, with further reactions"}, {"quantity": "largest rise, with further reactions"}, {"quantity": "adsorption energy", "definition": "The energy of the adsorbed complex less that of the reactants apart. It's negative where the gas binds, before it reacts. Only places near the reacting sites were searched.", "eV": {"r²SCAN+rVV10": -0.29, "HSE06-D3(BJ)": -0.1, "rev-vdW-DF2": -0.27, "RPBE": 0.01, "ωB97M-V on a cluster": null}, "agreement": "The slab's 3 methods with dispersion agree on the sign, and span 0.19 eV, or 66% of r²SCAN+rVV10's value.", "zero_point_term_to_add_eV": {"r²SCAN+rVV10": 0.03}}, {"quantity": "reaction energy, with further reactions"}, {"quantity": "reaction energy to the lowest product found", "definition": "The same equation's energy, to the lowest product of this equation alone that DFT met in its search for paths, relaxed again. This case's series take this value. In it Mg112 is bonded to O98, O104, C115, O105, O123 and O78; C116 is bonded to H121, O123, C115 and C117; C117 is bonded to H122, O125, C113 and C116; O123 is bonded to O124, C116 and Mg112; O125 is bonded to O124 and C117.", "eV": {"r²SCAN+rVV10": -1.81, "HSE06-D3(BJ)": -1.74, "rev-vdW-DF2": -1.62, "RPBE": -0.83}, "agreement": "The slab's 3 methods with dispersion agree on the sign, and span 0.19 eV, or 10% of r²SCAN+rVV10's value. RPBE, without dispersion, has the same sign as r²SCAN+rVV10."}], "notes": ["Where two minima follow each other on the path, the saddle between them wasn't located. They can differ in conformation or in bonding.", "No rate is given, since the barrier or the vibrations that were calculated don't support one.", "ωB97M-V on a cluster gave no energy for the arriving gas, intermediate 1, the path's end and the adsorbed complex. A closed shell or a doublet on the cluster can't stand for the slab's spin."], "states": {"about": "All of these are r²SCAN+rVV10's, unless a key names another method. An atom's number is its place in the cell, and a bonded neighbour is any atom within about 1.3 times the sum of the covalent radii, which at a saddle can be a mere contact. Energies count from the surface before the step, with any arriving gas far away. An imaginary wavenumber is from DFT's curvature along a direction that the optimiser's model gave, so its size is a lower limit. Stiff vibrations are the harmonic ones above 1300 cm⁻¹, of the atoms around the reacting bonds alone. Atoms' moments are Hirshfeld's. A slab's gap and edges are those of the whole thin slab at its k-points, surface states and underside included, so they aren't the material's own. Where a molecule has no bound empty level, its LUMO is a state of its box. The dipole is the whole cell's, and is positive where its positive end is on top.", "in_order": [{"state": "the surface before the step", "is": "a minimum", "lengths_Å": {"Mg112–C116": 2.32, "Mg112–C117": 2.34}, "stiff_vibrations_per_cm": [1338, 1415, 1425, 3184, 3203, 3213, 3225, 3779], "bonded_neighbours_Å": {"Mg112": "O98 1.90, O104 2.09, C115 2.32, C116 2.32, C114 2.33, C117 2.34, C113 2.35", "C116": "H121 1.08, C115 1.42, C117 1.42, Mg112 2.32", "C117": "H122 1.08, C113 1.42, C116 1.42, Mg112 2.34"}, "bader_charges_e": {"Mg112": 1.74, "C116": -0.2, "C117": -0.2}, "gap_eV": {"r²SCAN+rVV10": 4.17, "HSE06-D3(BJ)": 4.81}, "band_edges_from_the_vacuum_eV": {"r²SCAN+rVV10": {"highest_filled": -5.9, "lowest_empty": -1.73}, "HSE06-D3(BJ)": {"highest_filled": -6.35, "lowest_empty": -1.55}}, "dipole_e_Å": -0.11}, {"state": "the arriving gas", "is": "a molecule of O₃", "bonded_neighbours_Å": {"O123": "O124 1.27", "O125": "O124 1.27"}, "bader_charges_e": {"O123": -0.1, "O125": -0.1}, "moments_muB": {"molecule": 0.0, "O123": 0.34, "O125": -0.34}, "homo_lumo_gap_eV": {"r²SCAN+rVV10": 2.37, "HSE06-D3(BJ)": 4.42}}, {"state": "the adsorbed complex", "is": "a minimum off the path, the lowest that was found with the gas whole, which may lie at another site", "energy_eV": -0.29, "lengths_Å": {"O125–C115": 2.6, "O125–C116": 2.85}, "stiff_vibrations_per_cm": [1318, 1396, 1436, 3198, 3211, 3221, 3234, 3780], "bonded_neighbours_Å": {"C115": "H120 1.08, C114 1.42, C116 1.43, Mg112 2.35", "C116": "H121 1.08, C117 1.41, C115 1.43, Mg112 2.34", "O125": "O124 1.27"}, "bader_charges_e": {"C115": -0.14, "C116": -0.18, "O125": -0.17, "sum over the atoms from the gas": -0.19}, "moments_muB": {"cell": 0.0, "O123": 0.14, "O125": -0.12}, "gap_eV": {"r²SCAN+rVV10": 1.43, "HSE06-D3(BJ)": 2.41}, "dipole_e_Å": -0.38}, {"state": "the path's start", "is": "a minimum", "energy_eV": -2.27, "lengths_Å": {"C116–O123": 2.87, "C117–O125": 1.44, "Mg112–C116": 2.62, "Mg112–C117": 3.38}, "stiff_vibrations_per_cm": [1316, 1384, 1565, 3003, 3192, 3217, 3219, 3344], "bonded_neighbours_Å": {"Mg112": "O98 1.88, O123 1.95, O104 2.17, O78 2.33, O105 2.37, C116 2.62", "C116": "H121 1.08, C115 1.35, C117 1.51, Mg112 2.62", "C117": "H122 1.10, O125 1.44, C113 1.50, C116 1.51", "O123": "O124 1.39, Mg112 1.95", "O125": "C117 1.44, O124 1.49"}, "bader_charges_e": {"Mg112": 1.76, "C116": -0.15, "C117": 0.48, "O123": -0.71, "O125": -0.61, "sum over the atoms from the gas": -1.37}, "gap_eV": {"r²SCAN+rVV10": 2.52, "HSE06-D3(BJ)": 3.87}, "dipole_e_Å": 0.18, "other_bonds_since_the_reactants": "O78–Mg112, O105–Mg112 and Mg112–O123 formed, and Mg112–C113, Mg112–C114 and Mg112–C115 parted"}, {"state": "the saddle", "is": "a saddle", "energy_eV": -2.14, "lengths_Å": {"C116–O123": 2.67, "C117–O125": 1.42, "Mg112–C116": 2.9, "Mg112–C117": 3.62}, "angles_deg": {"Mg112–C116–O123": 42, "Mg112–C117–O125": 66}, "imaginary_wavenumber_per_cm": 384, "stiff_vibrations_per_cm": [1311, 1373, 1557, 1796, 3009, 3200, 3221, 3242], "bonded_neighbours_Å": {"Mg112": "O98 1.88, O123 2.00, O104 2.09, O78 2.27, O105 2.29", "C116": "H121 1.08, C115 1.35, C117 1.53", "C117": "H122 1.10, O125 1.42, C113 1.51, C116 1.53", "O123": "O124 1.32, Mg112 2.00", "O125": "C117 1.42"}, "bader_charges_e": {"Mg112": 1.77, "C116": -0.1, "C117": 0.53, "O123": -0.56, "O125": -0.8, "sum over the atoms from the gas": -1.42}, "gap_eV": {"r²SCAN+rVV10": 1.55, "HSE06-D3(BJ)": 3.15}, "dipole_e_Å": 0.17, "other_bonds_since_the_reactants": "O78–Mg112, O105–Mg112 and Mg112–O123 formed, and Mg112–C113, Mg112–C114, Mg112–C115 and O124–O125 parted"}, {"state": "intermediate 1", "is": "a minimum", "energy_eV": -3.39, "lengths_Å": {"C116–O123": 3.31, "C117–O125": 1.39, "Mg112–C116": 2.58, "Mg112–C117": 3.26}, "bonded_neighbours_Å": {"Mg112": "O98 1.87, O104 1.97, O78 2.24, O105 2.28, C115 2.51, C116 2.58, Si81 2.76", "C116": "H121 1.08, C115 1.36, C117 1.52, Mg112 2.58", "C117": "H122 1.11, O125 1.39, C113 1.51, C116 1.52", "O123": "O124 1.21", "O125": "H108 0.99, C117 1.39"}, "bader_charges_e": {"Mg112": 1.76, "C116": -0.16, "C117": 0.62, "O123": -0.06, "O125": -1.17, "sum over the atoms from the gas": -1.19}, "moments_muB": {"cell": 2.0, "O124": 1.02, "O123": 0.94}, "gap_eV": {"r²SCAN+rVV10": 2.12, "HSE06-D3(BJ)": 3.45}, "dipole_e_Å": 0.45, "other_bonds_since_the_reactants": "O78–Mg112, O105–Mg112 and H108–O125 formed, and O104–H108, Mg112–C113, Mg112–C114 and O124–O125 parted"}, {"state": "the path's end", "is": "a minimum", "energy_eV": -3.24, "lengths_Å": {"C116–O123": 1.43, "C117–O125": 1.36, "Mg112–C116": 3.49, "Mg112–C117": 3.8}, "bonded_neighbours_Å": {"Mg112": "O98 1.88, O104 2.02, O124 2.05, O123 2.23, O105 2.28, O78 2.34", "C116": "H121 1.09, O123 1.43, C115 1.48, C117 1.62", "C117": "H122 1.10, O125 1.36, C113 1.49, C116 1.62", "O123": "O124 1.40, C116 1.43, Mg112 2.23", "O125": "H108 1.01, C117 1.36"}, "bader_charges_e": {"Mg112": 1.77, "C116": 0.47, "C117": 0.67, "O123": -0.55, "O125": -1.14, "sum over the atoms from the gas": -2.16}, "moments_muB": {"cell": 0.0, "O124": 0.31, "C113": -0.31, "C115": -0.28, "O123": 0.16}, "gap_eV": {"r²SCAN+rVV10": 0.65, "HSE06-D3(BJ)": 1.12}, "dipole_e_Å": 0.74, "other_bonds_since_the_reactants": "O78–Mg112, O105–Mg112, H108–O125, Mg112–O123 and Mg112–O124 formed, and O104–H108, Mg112–C113, Mg112–C114, Mg112–C115 and O124–O125 parted"}]}, "structures": {"about": "Positions in Å of the reacting groups and the atoms that hold them, with the vacuum along +z. The slab is periodic in its plane, so two bonded atoms may be printed a cell apart. The minima and saddles are r²SCAN+rVV10's.", "the path's start": "O78 3.59 13.06 12.43; O98 1.41 11.41 13.74; O104 4.66 11.77 14.25; O105 1.39 14.55 14.14; H108 5.06 12.12 15.08; Mg112 2.66 12.59 14.50; C113 4.70 10.37 17.19; C115 2.52 10.30 16.46; C116 2.67 11.56 16.91; C117 4.08 11.72 17.44; H121 1.90 12.31 17.04; H122 4.07 11.98 18.51; O123 3.33 14.04 15.62; O124 4.15 13.98 16.75; O125 4.88 12.68 16.74", "the saddle": "O78 3.62 13.09 12.42; O98 1.42 11.43 13.75; O104 4.60 11.81 14.27; O105 1.46 14.54 14.13; H108 5.00 11.96 15.26; Mg112 2.69 12.63 14.44; C113 4.85 10.05 17.05; C115 2.61 10.19 16.57; C116 2.91 11.41 17.06; C117 4.39 11.45 17.40; H121 2.21 12.18 17.34; H122 4.56 11.72 18.45; O123 3.25 13.81 15.96; O124 4.51 13.89 16.34; O125 5.20 12.26 16.57", "the path's end": "O78 3.62 13.13 12.40; O98 1.40 11.44 13.72; O104 4.58 11.93 14.34; O105 1.50 14.51 14.12; H108 5.16 12.35 15.70; Mg112 2.68 12.59 14.47; C113 5.11 10.01 16.48; C115 3.08 9.73 17.47; C116 3.33 11.19 17.59; C117 4.91 11.26 17.25; H121 3.09 11.69 18.53; H122 5.37 11.15 18.24; O123 2.57 11.81 16.55; O124 2.81 13.18 16.43; O125 5.35 12.43 16.69"}, "notes_on_the_results": {"doubts": ["By intermediate 1, H108–O125 formed, and O104–H108 and O124–O125 parted too. The equation doesn't show that, and the energies include it.", "By the path's end, Mg112–O124 formed too. The equation doesn't show that, and the energies include it.", "One of the potential's lowest adsorbed complexes reacted as DFT relaxed it, by this step or another, so there may be a way with no barrier, or a deeper well before the saddle.", "The total spin changes between the saddle and intermediate 1. The crossing between the spin states wasn't calculated, and may lie higher or slow the step.", "The total spin changes between intermediate 1 and the path's end. The crossing between the spin states wasn't calculated, and may lie higher or slow the step.", "At the saddle none of the step's own bonds is clearly forming or breaking: each is either well beyond a bond's length or little changed by the unstable mode, in which O124 moves most. So it's either a very loose saddle or that of another motion on the way, such as a group's turning. Values that rest on it are this path's, and a better path may lie lower.", "The path starts where Mg112–C113, Mg112–C114, Mg112–C115 and Mg112–C117 parted already. No path up to there was converged, so a higher saddle may come first.", "The program warned of the electronic state or energy of intermediate 1 (uncompensated moments)."]}, "run_times": ["search for the lowest product with the learned potential PET-MAD and D3(BJ), 2 runs (125 to 133 atoms): 821 to 942 s each on 16 vCPUs (AMD EPYC).", "first guesses at the step's saddles with the learned potential PET-MAD and D3(BJ), 2 runs (125 to 133 atoms): 265 to 565 s each on 16 vCPUs (AMD EPYC, Intel Xeon).", "relaxations with a learned potential, and not DFT, 3 runs (122 to 125 atoms): 25 to 47 s each on one shared H100.", "checks of the proposed structures with the learned potential PET-MAD and D3(BJ), 3 runs (125 to 133 atoms): 26 to 259 s each on 8 vCPUs (AMD EPYC, Intel Xeon).", "r²SCAN+rVV10 relaxation in our DFT code, with the learned potential PET-MAD choosing the steps, 15 runs (112 to 125 atoms): 32 to 2,054 s each on 16 vCPUs (AMD EPYC, Intel Xeon).", "r²SCAN+rVV10 single point in our DFT code, with a search for lower electronic states, 19 runs (112 to 125 atoms): 43 to 843 s each on 16 vCPUs (AMD EPYC, AMD EPYC 9755, Intel Xeon, Intel Xeon 6975P-C).", "r²SCAN+rVV10 relaxation of a molecule in our DFT code, with the learned potential PET-MAD choosing the steps, 3 runs (3 to 21 atoms): 18 to 55 s each on 8 vCPUs (AMD EPYC).", "r²SCAN+rVV10 single point of a molecule in our DFT code, with a search for lower electronic states, 3 runs (3 to 21 atoms): 31 to 55 s each on 8 vCPUs (AMD EPYC).", "search for the step's paths with the learned potential PET-MAD and D3(BJ) (125 atoms): 6,995 s on 16 vCPUs (AMD EPYC).", "searches for saddles and their ends with a learned potential, and not DFT, 3 runs (125 atoms): 21 to 138 s each on one shared H100.", "turning groups about their bonds, with no energies: 2 s on 4 vCPUs (Intel Xeon).", "r²SCAN+rVV10 search for saddles and their ends in our DFT code, with the learned potential PET-MAD choosing the steps, 3 runs (125 atoms): 5,664 to 35,034 s each on 16 vCPUs (AMD EPYC, Intel Xeon).", "rev-vdW-DF2 single point in our DFT code, with a search for lower electronic states, 3 runs (122 to 125 atoms): 93 to 136 s each on 16 vCPUs (Intel Xeon).", "RPBE single point in our DFT code, with a search for lower electronic states, 3 runs (122 to 125 atoms): 33 to 58 s each on 16 vCPUs (AMD EPYC).", "HSE06-D3(BJ) single point in our DFT code, with a search for lower electronic states, 3 runs (122 to 125 atoms): 16 to 23 s each on one H100.", "ωB97M-V single point in our DFT code, with a search for lower electronic states, 2 runs (125 atoms): 30 to 42 s each on one H100.", "rev-vdW-DF2 single point of a molecule in our DFT code, with a search for lower electronic states (3 atoms): 19 s on 8 vCPUs (AMD EPYC).", "RPBE single point of a molecule in our DFT code, with a search for lower electronic states (3 atoms): 10 s on 8 vCPUs (AMD EPYC).", "HSE06-D3(BJ) single point of a molecule in our DFT code, with a search for lower electronic states (3 atoms): 12 s on 8 vCPUs (AMD EPYC).", "rev-vdW-DF2 single points on 4 structures in our DFT code, with a search for lower electronic states (125 atoms): 796 s on 16 vCPUs (Intel Xeon 6975P-C).", "RPBE single points on 4 structures in our DFT code, with a search for lower electronic states (125 atoms): 488 s on 16 vCPUs (Intel Xeon).", "HSE06-D3(BJ) single points on 4 structures in our DFT code, with a search for lower electronic states (125 atoms): 90 s on one H100.", "r²SCAN+rVV10 force constants by finite differences in our DFT code, 6 runs (122 to 125 atoms): 513 to 6,610 s each on 16 vCPUs (AMD EPYC, AMD EPYC 9755, Intel Xeon).", "r²SCAN+rVV10 force constants by finite differences in our DFT code (3 atoms): 103 s on 8 vCPUs (AMD EPYC).", "single points of a molecule or a capped cluster in HSE06-D3(BJ), ωB97M-V, r²SCAN+rVV10, in a triple-zeta basis, in our DFT code (30 atoms): 50 s on 8 vCPUs (Intel Xeon).", "single points of a molecule or a capped cluster in HSE06-D3(BJ), ωB97M-V, r²SCAN+rVV10, in a triple-zeta basis, in our DFT code, 2 runs (33 atoms): 45 to 78 s each on 16 vCPUs (AMD EPYC)."]}